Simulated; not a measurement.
{"formula": "BaPdAuIn2", "space_group": "P4/nmm", "property": "plasma frequency and Fermi velocity", "method": {"name": "r²SCAN", "program": "The DFT code and BoltzTraP2 26.3.1", "known_error": "In our tests on 28 metals, its plasma frequencies missed the measured ones by 13% in the median and were mostly too high, most of all in the magnets Fe and FeSn, at 1.7 and 2.6 times the measured."}, "notes": ["BoltzTraP2 interpolated the bands from 544 irreducible k-points. The sums over the Fermi surface are at 300 K, without spin–orbit coupling. The plasma frequency is Drude's, unscreened. All electrons are taken to have one mean free path λ, which isn't calculated. Correlations that make electrons heavier are left out."], "structure": {"origin_choice": 2, "cell": {"a": 4.823, "c": 10.995}, "sites": [["Ba", "2c", 0.25, 0.25, 0.2385], ["Pd", "2a", 0.75, 0.25, 0], ["Au", "2c", 0.25, 0.25, 0.6369], ["In", "2b", 0.75, 0.25, 0.5], ["In", "2c", 0.25, 0.25, 0.8909]], "relaxed_in": "r²SCAN", "starting_structure": "a calculated one from the Open Quantum Materials Database"}, "values": {"plasma_frequency_eV": 4.34, "rms_fermi_velocity_1e5_m_per_s": 6.41, "resistivity_times_mean_free_path_1e-16_ohm_m2": 17.4, "lowest_plasma_frequency_eV": 3.1, "highest_plasma_frequency_eV": 4.84, "resistivity_times_mean_free_path_along_best_axis_1e-16_ohm_m2": 13.9, "resistivity_times_mean_free_path_along_worst_axis_1e-16_ohm_m2": 35.2}, "ground_state": {"method": "r²SCAN", "program": "dft", "energy_above_hull_meV_per_atom": 2, "magnetic_order": "none"}, "notes_on_the_results": {"notes": ["The plasma frequency is 4.84 eV in the ab plane and 3.10 along c, with a root mean square of 4.34. On their own k-mesh, these sums have 0.45 states per eV and atom at the Fermi level.", "The resistivity times λ is 13.9 × 10⁻¹⁶ Ω m² in the ab plane and 35.2 along c, with a harmonic mean of 17.4."]}, "run_times": {"this_property": ["r²SCAN single point with band energies (10 atoms, 192 k-points, bands at 40 k-points): 25 s on 4 vCPUs (AMD EPYC).", "r²SCAN single point with band energies, 6 runs (10 atoms, 192 k-points): from 12 s (bands at 92 k-points) to 22 s (bands at 320 k-points) on 16 vCPUs (AMD EPYC), summing to 1.7 min.", "BoltzTraP2, band interpolation and Boltzmann transport, 4 runs (10 atoms, 8 bands): from 5 s (40 irreducible k-points) to 8 s (544 irreducible k-points) on 4 vCPUs (Intel Xeon), summing to 26 s.", "Together these used 31 vCPU-minutes."]}}